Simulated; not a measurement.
{"formula": "Rb4U3SnO12", "space_group": "Im-3m", "property": "Mössbauer parameters", "of": {"nucleus": "119Sn"}, "method": {"name": "r²SCAN", "program": "dft", "known_error": "In our tests its isomer shifts missed 27 measured ones by 0.12 mm/s on average, and its splittings were typically a quarter off, and too large for tin(II)."}, "notes": ["The parameters are for atoms at rest. Velocities are for the γ ray of 23.87 keV.", "The isomer shift is against CaSnO₃ or SnO₂, from the density at the nucleus by a straight line that is fitted to the measured shifts of 27 sites. How well it ranks similar crystals hasn't been tested.", "The values leave out spin–orbit coupling.", "The remaining notes are on the crystal's structure and ground state.", "Where empty 5f levels set the gap, that in r²SCAN can be far narrower than a hybrid functional's, and we haven't tested it against measurement.", "With spin–orbit coupling a gap in r²SCAN is usually too narrow, so it needn't be nearer the real one than the gap without."], "structure": {"cell": {"a": 8.737}, "sites": [["Rb", "8c", 0.25, 0.25, 0.25], ["U", "6b", 0, 0.5, 0.5], ["Sn", "2a", 0, 0, 0], ["O", "12d", 0.25, 0, 0.5], ["O", "12e", 0.2774, 0, 0]], "relaxed_in": "r²SCAN", "starting_structure": "a calculated one from the Alexandria database"}, "values": {"sites": {"Sn": {"isomer_shift_mm_per_s": 4.21, "quadrupole_splitting_mm_per_s": 0}}}, "ground_state": {"method": "r²SCAN", "program": "dft", "energy_above_hull_meV_per_atom": 79, "magnetic_order": "none"}, "notes_on_the_results": {"notes": ["By Löwdin's projections, Sn's valence shell holds 1.75 s and 1.24 p electrons. These counts move charge from anions to cations, so they compare only between sites with like neighbours, and to about 0.03 electron. In a few test crystals an s electron was worth about +3.6 mm/s of shift, and a p electron −0.4."]}, "run_times": {"this_property": ["r²SCAN single point with electric field gradients (20 atoms, 5×5×5 k-mesh): 36 s on 4 vCPUs (Intel Xeon).", "r²SCAN single point (20 atoms, 5×5×5 k-mesh): 32 s on 4 vCPUs (Intel Xeon).", "Together these used 4.5 vCPU-minutes."]}}